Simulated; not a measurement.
{"formula": "ThSe2Cl2", "space_group": "C2/m", "property": "band gap under pressure", "method": {"name": "r²SCAN+rVV10, from cells of slightly less and more volume with the shape and atoms relaxed, at 0 K", "program": "dft", "known_error": "In our tests of r²SCAN on nine mostly stiff crystals without moments, the gap's dE/d ln V was on average 1.0 eV from the measured one and its dE/dP 7 meV per GPa, though a soft crystal's error per GPa can be many times that."}, "notes": ["Its molecules, chains or layers are only weakly bound to one another, so the modulus, and any slope per GPa, is rough.", "The slopes leave out spin–orbit coupling, which can change them.", "The remaining notes are on the crystal's structure and ground state.", "The gap in r²SCAN+rVV10 is typically 20 to 30% too narrow, by our tests."], "caution": "The crystal's structure or ground state is in some doubt; see the notes after the results.", "values": {"gap_slope_with_pressure_meV_per_GPa": -208, "gap_slope_with_log_volume_eV": 3.85, "least_direct_gap_slope_with_log_volume_eV": 3.49, "hydrostatic_bulk_modulus_GPa": 18.5}, "structure": {"cell": {"a": 6.933, "b": 13.336, "c": 6.804, "beta": 110.84}, "sites": [["Th", "4g", 0, 0.1477, 0], ["Se", "4i", 0.1476, 0, 0.3514], ["Se", "4i", 0.3442, 0, 0.1292], ["Cl", "8j", 0.2759, 0.2875, 0.2512]], "relaxed_in": "r²SCAN+rVV10", "starting_structure": "a calculated one from the Open Quantum Materials Database"}, "ground_state": {"method": "r²SCAN+rVV10", "program": "dft", "energy_above_hull_meV_per_atom": 31, "band_gap_eV": 1.27, "band_gap_with_spin_orbit_eV": 1.26, "magnetic_order": "none"}, "notes_on_the_results": {"notes": ["With 2% less and more volume (steps of 0.02 in ln V), and the shape and atoms relaxed, the pressure changes by +0.41 and −0.34 GPa, which is a bulk modulus of 18.5 GPa. Each 1% of volume changes a by 0.23%, b by 0.11% and c by 0.57%, and the angles too.", "The r²SCAN+rVV10 gap changes by −78 meV when squeezed and by +76 meV when stretched, so dE/d ln V is 3.85 eV and dE/dP is −207.5 meV per GPa.", "The least direct gap changes by −72 meV when squeezed and by +68 meV when stretched, so its dE/d ln V is 3.49 eV and its dE/dP is −188.4 meV per GPa.", "The remaining notes are on the crystal's structure and ground state.", "The crystal's relaxation moved far from the starting structure."]}, "run_times": {"this_property": ["r²SCAN+rVV10 relaxation in a fixed cell, 9 runs (10 atoms, 135 k-points): from 7 s (1 step) to 35 s (6 steps) on 16 vCPUs, summing to 2.9 min.", "r²SCAN+rVV10 single point with band energies, 3 runs (10 atoms, 36 k-points, bands at 47 k-points): 5 to 13 s each on 16 vCPUs, summing to 28 s.", "Together these used 54 vCPU-minutes."]}}